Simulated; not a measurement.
{"formula": "Nb5Ga3", "space_group": "I4/mcm", "property": "relaxed structure and ground state", "method": {"name": "vdW-DF-cx", "program": "VASP 6.6.1", "in_general": "The crystal is relaxed with density functional theory in VASP, a plane-wave PAW code, using vdW-DF-cx, a nonlocal van der Waals functional, with spin. DFT starts from a learned potential's guess (PET-MAD or PET-OMat) where that lies near the starting structure, and from the starting structure too where the guess goes far. A few collinear magnetic orders are tried wherever a moment survives, and the relaxation keeps the starting symmetry unless such an order lowers it. All this is at 0 K, for perfectly ordered crystals, without zero-point energy, spin–orbit coupling or a Hubbard U. VASP gives the energies, forces and stresses, and our own optimiser moves the atoms and the cell, with the stress corrected for the finite cutoff."}, "values": {"volume_Å3_per_atom": 16.55, "density_g_per_cm3": 8.45, "formation_energy_eV_per_atom": -0.357, "band_gap_eV": 0.0, "magnetic_order": "none"}, "structure": {"cell": {"a": 10.262, "c": 5.028}, "sites": [["Nb", "4b", 0, 0.5, 0.25], ["Nb", "16k", 0.0762, 0.2212, 0], ["Ga", "4a", 0, 0, 0.25], ["Ga", "8h", 0.1653, 0.6653, 0]], "relaxed_in": "vdW-DF-cx", "starting_structure": "a calculated one from the Alexandria database", "before_relaxation": {"space_group": "I4/mcm", "cell": {"a": 10.311, "c": 5.068}, "sites": [["Nb", "4b", 0, 0.5, 0.25], ["Nb", "16k", 0.0754, 0.2207, 0], ["Ga", "4a", 0, 0, 0.25], ["Ga", "8h", 0.1652, 0.6652, 0]]}}, "notes_on_the_results": {"notes": ["Relaxed Nb₅Ga₃: space group I4/mcm, 16 atoms in the primitive cell, 16.55 Å³ per atom, 8.45 g/cm³", "Neighbours: Nb1 has 10 Nb (2 at 2.51 and 8 at 3.22 Å) and 4 Ga at 2.71 Å. Nb2 has 6 Ga (3 at 2.71, 1 at 2.74 and 2 at 2.92 Å) and 9 Nb at 2.94 to 3.40 Å. Ga1 has 2 Ga at 2.51 Å and 8 Nb at 2.71 Å. Ga2 has 10 Nb (4 at 2.71, 2 at 2.74 and 4 at 2.92 Å).", "Formation energy: −0.357 eV per atom, from bcc Nb (space group Im-3m) and α-Ga (space group Cmce).", "Magnetism: no moments. No lower state came from starting with parallel spins.", "Band gap (vdW-DF-cx): none, so it is a metal. The density of states at the Fermi level, averaged over about 0.1 eV, is 0.58 per eV per atom."]}, "run_times": {"this_calculation": ["The learned potential PET-MAD, first guess at the structure, which DFT may not use (16 atoms): 9 s on 4 vCPUs (Intel Xeon).", "VASP, vdW-DF-cx single point, 4 runs (16 atoms): from 64 s (81 k-points, light settings) to 5.1 min (81 k-points, spin-polarised, light settings) on 32 vCPUs, summing to 10 min.", "The learned potential PET-OMat, finite-difference Hessian to precondition DFT's relaxation, 2 runs (16 atoms): 8 s each on 4 vCPUs (Intel Xeon).", "VASP, vdW-DF-cx relaxation, 2 runs (16 atoms, 4 steps): 8.1 min (81 k-points) and 9.2 min (180 k-points) on 32 vCPUs.", "VASP, vdW-DF-cx single point with band energies (16 atoms, 160 k-points, bands at 67 k-points): 4.3 min on 32 vCPUs (AMD EPYC).", "Together these used 17 vCPU-hours."]}}